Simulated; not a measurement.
{"molecule": "MoOF", "what": "The cross section and rate for the ionisation of fluorooxomolybdenum by electrons, with its polarisability, in the gas", "formula": "FMoO", "about": "Each species is calculated as one molecule in vacuum, in its lowest form found. Molecules are chosen to fill series, and some have never been made.", "series": ["The ions of MOF, in the gas", "The ions of MoFX (X doubly bound), in the gas", "The ions of Mo(O)X, in the gas", "The ions of MoOₙF, in the gas", "The ions of MoOFₙ, in the gas"], "method": {"structure": "The lowest form found of the neutral, a quartet, from starts that the learned potential OrbMol-v2 proposed. It was relaxed in ωB97X-D3(BJ), in PySCF.", "cross_section": "The binary-encounter-Bethe (BEB) model of Kim and Rudd (Phys. Rev. A 50, 3954), a formula with no fitted constant, on the binding and kinetic energies of Hartree–Fock orbitals from PySCF 2.15.1. Those are in def2-TZVP. The level with the largest share (99%) of the orbital that ωB97X-D3(BJ)'s ion lacks is moved to ωB97M-V's vertical ionisation energy, as is any that lies above that, and the others keep Hartree–Fock's energies, which are often too deep. The rates depend strongly on those levels, so they're rougher than the peak. It's the total over all the ions that a collision gives, but leaves out excitation followed by autoionisation. Orbitals of like energies are listed together. Atoms beyond Ne have that basis uncontracted, and SBKJC core potentials, after Huo and Kim (Chem. Phys. Lett. 319, 576). Ionisation from those cores is left out.", "on_G₀W₀'s_levels": "The same sum, on ωB97X-D3(BJ)'s orbitals in that basis, with their binding energies from PySCF's G₀W₀ (density-fitted, by analytic continuation), and with no level moved. Each estimates a band of the photoelectron spectrum, without spin–orbit coupling, though beyond about 20 eV a real band often breaks up into satellites. Levels that DFT puts deeper than 40 eV only keep DFT's energies, and are marked so. A level's make-up is Löwdin's, in the free atoms' orbitals. Each spin has levels of its own, which only roughly stand for the ion's multiplets.", "dipole_and_polarisability": "ωB97M-V without its VV10 term, in PySCF, with all electrons in x2c-TZVPPall and diffuse functions. The polarisability is the electronic part alone, from the dipole in small static fields."}, "checks_against_measurements": ["On 1 measured peak cross section of a transition metal's compound, BEB on Hartree–Fock's levels is off by 0.30 Å² (2.0%), but that is too few to judge. BEB on G₀W₀'s levels is off by 9.7%.", "The rates, and the cross sections away from the peak, aren't checked.", "On 23 measured first photoelectron bands of transition metals' compounds (mostly closed shells), G₀W₀ is off by a mean of 0.25 eV (2.6%) and at most 0.7 eV, which passes the limit of 5% that was set beforehand. Their deeper levels aren't checked.", "On 16 measured polarisabilities (of hydrides, halides, three metallocenes and OsO4), ωB97M-V is off by a mean of 0.31 Å³ (3.6%), which passes the limit of 6% that was set beforehand, as do its trends. It had no case like this one, so this counts as unchecked."], "vertical_ionisation_energy_eV": {"ωB97M-V": 8.54, "PBE0-D3(BJ)": 8.68, "r²SCAN-D4": 8.73, "B2GP-PLYP-D3(BJ)": 8.52, "CCSD(T)": 8.61}, "Hartree–Fock_orbitals_[binding_eV,kinetic_eV,electrons]": [[9.1, 29.8, 1, "moved to the ionisation energy"], [12.2, 57.5, 2], [13.5, 50.6, 1], [14.3, 54.4, 1], [15.0, 72.0, 2], [15.7, 68.6, 1], [16.1, 66.3, 1], [17.1, 75.6, 4], [18.2, 76.7, 2], [32.6, 81.6, 1], [34.9, 86.4, 1], [41.3, 105.6, 2], [49.2, 51.7, 2], [52.3, 49.9, 1], [55.4, 49.8, 3], [82.0, 33.1, 1], [86.1, 32.6, 1], [560.5, 794.6, 2], [714.4, 1013.4, 2]], "BEB_cross_section_Å²": {"10 eV": 0.15, "12 eV": 0.35, "15 eV": 0.809, "20 eV": 2.0, "30 eV": 3.94, "50 eV": 5.67, "70 eV": 6.3, "100 eV": 6.47, "200 eV": 5.62, "500 eV": 3.56, "1000 eV": 2.23}, "its_peak": {"eV": 94, "Å²": 6.47}, "BEB_rate_coefficient_for_Maxwellian_electrons_m³_per_s": {"kT = 2 eV": {"value": 1.9e-16, "with_the_methods'_highest_and_lowest_ionisation_energies": [1.7e-16, 1.9e-16]}, "kT = 3 eV": {"value": 1.3e-15, "with_the_methods'_highest_and_lowest_ionisation_energies": [1.2e-15, 1.3e-15]}, "kT = 5 eV": {"value": 7.8e-15, "with_the_methods'_highest_and_lowest_ionisation_energies": [7.5e-15, 7.8e-15]}, "kT = 10 eV": {"value": 4e-14, "with_the_methods'_highest_and_lowest_ionisation_energies": [3.9e-14, 4e-14]}}, "on_G₀W₀'s_levels": {"G₀W₀_levels_[binding_eV,kinetic_eV,electrons,make-up]": [[8.6, 30.3, 1, "47% Mo 5s, 27% Mo 4d"], [10.3, 57.0, 2, "87% Mo 4d"], [12.8, 71.8, 1, "65% O 2p, 23% F 2p"], [13.3, 70.1, 2, "59% O 2p, 26% F 2p"], [13.5, 63.2, 3, "60% O 2p"], [15.0, 74.0, 3, "73% F 2p"], [15.2, 73.4, 1, "66% F 2p"], [16.0, 76.6, 2, "66% F 2p"], [28.4, 85.4, 2, "82% O 2s"], [35.5, 107.3, 2, "91% F 2s"], [45.5, 51.0, 2, "99% Mo 4p", "DFT's"], [47.9, 50.0, 3, "97% Mo 4p", "DFT's"], [48.6, 49.6, 1, "92% Mo 4p", "DFT's"], [73.4, 33.2, 1, "98% Mo 4s", "DFT's"], [75.1, 33.1, 1, "98% Mo 4s", "DFT's"], [523.9, 793.9, 2, "100% O 1s", "DFT's"], [673.2, 1012.9, 2, "100% F 1s", "DFT's"]], "BEB_cross_section_Å²": {"10 eV": 0.133, "12 eV": 0.469, "15 eV": 1.18, "20 eV": 2.8, "30 eV": 4.98, "50 eV": 6.9, "70 eV": 7.57, "100 eV": 7.68, "200 eV": 6.57, "500 eV": 4.12, "1000 eV": 2.57}, "its_peak": {"eV": 90, "Å²": 7.71}, "BEB_rate_coefficient_for_Maxwellian_electrons_m³_per_s": {"kT = 2 eV": 2.4e-16, "kT = 3 eV": 1.7e-15, "kT = 5 eV": 1e-14, "kT = 10 eV": 5.2e-14}, "agreement": "Its first level, at 8.64 eV, is 1% above ωB97M-V's vertical ionisation energy. Its peak is 19% above that on Hartree–Fock's levels, and its rate at kT = 3 eV is 34% above theirs."}, "in_ωB97M-V": {"dipole_moment_D": 1.44, "mean_polarisability_Å³": 7.14}, "atoms_in_ωB97X-D3(BJ)_Å": "Mo 0.000 0.000 0.000; O 1.614 0.282 0.284; F -1.439 0.743 -0.968", "run_times": ["ωB97X-D3(BJ) relaxations of a neutral species, with its vibrations, and its single points in four functionals and with spin–orbit coupling, and its ions at that structure, its Hartree–Fock orbitals and its dipole in small fields, in PySCF (3 atoms): 369 s on 4 vCPUs (AMD EPYC).", "ωB97X-D3(BJ) single points of a neutral and its cation, with the neutral's Hartree–Fock orbitals and G0W0 levels, in PySCF (3 atoms): 34 s on 4 vCPUs (Intel Xeon)."]}